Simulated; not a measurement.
{"formula": "La4Cu3Al", "space_group": "Pmm2", "property": "orbital make-up of the electronic states", "method": {"name": "r²SCAN, with Löwdin's projections of the states", "program": "our DFT code", "known_error": "In our tests on 61 crystals, our DFT code and VASP agreed within 0.05 eV on a centre and 1 point on a share nine times in ten, but another choice of orbitals often changes a share by 10 to 60% of itself, and typically moves a centre by 0.1 eV, or by 0.3 for an early metal's d and 0.7 for a metal's p."}, "notes": ["Our DFT code projects the states on free atoms' orbitals, made orthogonal by Löwdin's method, and our own script averages over energy, so counts and shares are approximate.", "A shell's centre is the mean energy of the middle 80% of its filled states, over all its element's atoms, and its marks are the means around their 10% and 90% points. Its count includes its share of the bonds, so a formally empty shell has one too.", "Energies are from the Fermi level, and states are counted down to −12 eV, or −17 for La 5d and Al 3p. A shell may have gaps between its marks, so its centre is a mean and needn't be a level. Weight in a distant band can pull a mark far out, and the centre too.", "Densities of states are of both spins, and are converged to about 5%, except beside narrow peaks and in dips. Those at the Fermi level are averaged over about 0.1 eV, so beside a steep edge they take in its tail.", "The rest of the states lies in shells that aren't named, such as most elements' outer s, or in no orbital, as between the atoms. Most metals' empty p shells aren't projected on, so their neighbours' counts and shares take in part of that weight.", "The d shell of La is wide enough to take in part of the neighbours' states, so its weight in the filled states and at the Fermi level can be too high.", "The f shell of La is empty in the free atom, so its count is mixed in from other states, and its weight in the filled states and at the Fermi level depends much on the projection."], "caution": "The crystal's structure or ground state is in some doubt; see the notes after the results.", "structure": {"cell": {"a": 3.964, "b": 4.552, "c": 11.528}, "sites": [["La", "1a", 0, 0, 0], ["La", "1b", 0, 0.5, 0.3043], ["La", "1c", 0.5, 0, 0.5123], ["La", "1d", 0.5, 0.5, 0.7842], ["Cu", "1a", 0, 0, 0.7081], ["Cu", "1b", 0, 0.5, 0.5903], ["Cu", "1c", 0.5, 0, 0.2078], ["Al", "1d", 0.5, 0.5, 0.0867]], "relaxed_in": "r²SCAN", "starting_structure": "a calculated one from the Alexandria database"}, "values": {"filled_shells": {"La 5d": {"electrons_per_atom": 2.3, "centre_eV": -1.59, "lower_mark_eV": -4.1, "upper_mark_eV": -0.2}, "La 4f": {"electrons_per_atom": 0.1, "centre_eV": -1.3, "lower_mark_eV": -3.6, "upper_mark_eV": -0.1}, "Cu 3d": {"electrons_per_atom": 9.7, "centre_eV": -3.22, "lower_mark_eV": -3.7, "upper_mark_eV": -2.7}, "Al 3p": {"electrons_per_atom": 2.1, "centre_eV": -1.6, "lower_mark_eV": -3.8, "upper_mark_eV": -0.3}}, "states_at_the_fermi_level_per_eV_per_atom": 0.93, "mean_states_per_eV_per_atom_in_ranges_from_the_fermi_level": {"−1.5 to 0 eV": 0.77, "−0.3 to 0 eV": 0.9, "0 to 0.3 eV": 1.1, "0 to 1.5 eV": 1.13}, "shares_at_the_fermi_level_percent": {"La 5d": 65, "Al 3p": 9, "La 4f": 6, "Cu 3d": 3, "the rest": 16}, "states_at_the_fermi_level_per_eV_per_atom_of_its_element": {"La 5d": 1.21, "La 4f": 0.12, "Cu 3d": 0.083, "Al 3p": 0.68}}, "ground_state": {"method": "r²SCAN", "program": "our DFT code", "energy_above_hull_meV_per_atom": 59, "magnetic_order": "antiferromagnetic", "kind_of_order_is_decided_in_this_method": false}, "notes_on_the_results": {"notes": ["Within 1.5 eV of the Fermi level the density of states, per eV and atom and averaged over about 0.1 eV, is highest (1.45) at +0.90 eV. It stays above half of that from −0.93 to +1.43 eV. Within 1.5 eV of the Fermi level it is lowest (0.45) at the lower end of that range.", "The remaining notes are on the crystal's structure and ground state.", "Started from a learned potential's guess instead, DFT relaxes the crystal into another form, with space group Pmm2 and 25.74 Å³ per atom, which is 34 meV per atom lower, and which the energy above the hull doesn't count.", "The magnetic order is undecided, since the lowest states are too close to rank with confidence. DFT often gives a metal weak moments that the real one lacks, so this one's may not be real."]}, "run_times": {"this_property": ["Our DFT code, r²SCAN single point with density of states (16 atoms, 216 k-points, 765-point k-mesh for the density of states, spin-polarised): 5.5 min on 16 vCPUs (AMD EPYC)."]}}